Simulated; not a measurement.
{"formula": "MnWO4", "space_group": "P2/c", "property": "the optical frequencies, with the atoms that move in each", "method": {"name": "lattice dynamics at Γ, starting from the crystal as relaxed in vdW-DF2", "program": "VASP 6.6.1", "run_in": "vdW-DF2", "as_run": ["VASP calculated the vibrations at Γ from displacements in vdW-DF2, for the relaxed crystal, in its magnetic order."], "in_general": "The harmonic frequencies at the zone centre of the primitive cell are calculated in the ground state's own method and magnetic order, for a metal or an insulator. They leave out the longitudinal shift, anharmonicity and the rest of the zone, so they can't show that a crystal is stable. Against 15 or more crystals' measurements, r²SCAN's and HSE06's highest frequency was typically 2 or 3% off, more if soft. Our DFT code gives the force constants, or VASP the forces on displaced atoms, from which our own scripts take them. The scripts impose the crystal's symmetry and the acoustic sum rule, and find the modes."}, "notes": ["VASP calculated the vibrations at Γ from displacements in vdW-DF2, for the relaxed crystal, in its magnetic order."], "values": {"lowest_optical_vibration_at_Γ_in_cm⁻¹": 83, "highest_vibration_at_Γ_without_the_longitudinal_shift_in_cm⁻¹": 764}, "structure": {"cell": {"a": 4.848, "b": 5.911, "c": 5.103, "beta": 90.93}, "sites": [["Mn", "2e", 0, 0.1805, 0.25], ["W", "2f", 0.5, 0.6799, 0.25], ["O", "4g", 0.2455, 0.1274, 0.6005], ["O", "4g", 0.286, 0.3933, 0.0595]], "relaxed_in": "vdW-DF2", "starting_structure": "a measured one from the Crystallography Open Database"}, "notes_on_the_results": {"notes": ["Optical vibrations at Γ in cm⁻¹, each with the element that has the largest share of its kinetic energy: 83 (81% W), 125 (56% W), 148 (52% Mn), 154 (45% Mn), 158 (81% Mn), 171 (44% Mn), 179 (48% O), 185 (77% Mn), 189 (59% Mn), 231 (86% O), 247 (78% O), 255 (97% O), 263 (41% Mn), 267 (62% O), 292 (95% O), 293 (98% O), 318 (98% O), 319 (85% O), 335 (90% O), 379 (97% O), 391 (99% O), 401 (96% O), 432 (97% O), 457 (98% O), 490 (99% O), 497 (90% O), 596 (98% O), 597 (95% O), 624 (97% O), 683 (89% O), 701 (91% O), 753 (99% O), 764 (96% O). In a polar crystal these are the transverse frequencies.", "Each element's frequency in cm⁻¹, if one of its atoms moved in every primitive cell, all in step, with the other atoms held, as a root mean square over sites and directions: Mn 182, W 231 and O 459. The root mean square of all the frequencies at Γ, with the three acoustic ones as zero, is 394 cm⁻¹."]}, "run_times": {"this_calculation": ["VASP, vdW-DF2 forces in one displaced cell for Γ phonons, 18 runs (24 atoms, 72 k-points, spin-polarised): 14 to 35 min each on 16 vCPUs, summing to 6.8 h."]}}